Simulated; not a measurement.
{"formula": "Y2ZrPd3Al3", "space_group": "Amm2", "property": "Bader charges", "method": {"name": "r²SCAN, with Bader's analysis of the density", "program": "our DFT code", "known_error": "In our tests on over 100 crystals, our DFT code's and VASP's mean charges of an element differed by 0.01 e in the median, and by about 0.3 e at most, in perchlorates, where our DFT code's match a calculation with all the electrons."}, "notes": ["Sites are numbered by element in the order of the structure's list, and are given only where an element's atoms differ by 0.05 e or more.", "A Bader charge is not an oxidation state: in a salt it's usually smaller, and in an alloy it also counts how the atoms share the space.", "Our own script averages the atoms' charges, and gives any maximum of the density on a bond between two like atoms of a non-metal or metalloid to those atoms.", "Electrons between the atoms, as in an electride, count as an atom's unless the density has a maximum there."], "values": {"mean_charges_e": {"Y": 1.66, "Zr": 1.58, "Pd": -2.39, "Al": 0.76}, "charges_of_unlike_sites_e": {"Pd1": -2.92, "Pd2": -2.13}, "mean_basin_volumes_Å3": {"Y": 15.2, "Zr": 15.2, "Pd": 28.3, "Al": 14.0}}, "structure": {"cell": {"a": 3.758, "b": 12.608, "c": 7.271}, "sites": [["Y", "4d", 0, 0.2067, 0], ["Zr", "2a", 0, 0, 0.3789], ["Pd", "2a", 0, 0, 0.7881], ["Pd", "4e", 0.5, 0.1596, 0.2971], ["Al", "2b", 0.5, 0, 0.0442], ["Al", "4e", 0.5, 0.1189, 0.6645]], "relaxed_in": "r²SCAN", "starting_structure": "a calculated one, made by putting other elements into a structure from the Materials Project or the Crystallography Open Database and relaxing it with the learned potential PET-OMat"}, "ground_state": {"method": "r²SCAN", "program": "our DFT code", "energy_above_hull_meV_per_atom": 26, "magnetic_order": "none"}, "run_times": {"this_property": ["Our DFT code, r²SCAN single point with Bader charges (9 atoms, 540 k-points): 28 s on 4 vCPUs (AMD EPYC)."]}}